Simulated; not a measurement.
{"formula": "PrPdSn", "space_group": "P-62m", "property": "surface energy and work function", "of": {"face": "(1 0 -1 0)", "termination": "half a plane of PrPdSn, with Sn at 1.65 Å beneath it as cut"}, "method": {"name": "r²SCAN on a slab", "program": "our DFT code", "known_error": "In our r²SCAN tests, work functions were 0.2 eV too low on average and up to 0.7 (37 faces of 16 crystals), and five elements' mean surface energies within 21% of measurement; compounds' are untested."}, "notes": ["The surface stress is rough: in our test on one face of a metal, it went from 0.8 to 1.9 N/m with the mesh and the thickness.", "The cut leaves half of one plane on each side, and a face that ends in a whole plane can have very different values.", "The cut breaks 12.6 Pr–Pd (3.11 to 3.16 Å), 12.6 Pr–Sn (3.45 Å), 9.4 Pd–Sn (2.82 to 2.93 Å) and 6.3 Sn–Sn (3.30 Å) bonds per nm², for the two new faces together.", "The slab is bare and stoichiometric. A learned potential (PET-OMat) chose its cut and starting positions, from which r²SCAN relaxed it. A reconstruction may have been missed, and no other thickness was tried.", "The values leave out spin–orbit coupling.", "The remaining notes are on the crystal's structure and ground state.", "Pr is calculated as trivalent, with its 4f electrons held in the core, so their moment and levels are left out. Its PAW file is pslibrary's, regenerated with an added f projector that was set by agreement with VASP.", "The ground state's values with spin–orbit coupling are our DFT code's without it, plus the changes that VASP finds in r²SCAN, since our DFT code can't add it with our PAW files that hold 4f electrons in the core."], "structure": {"cell": {"a": 7.653, "c": 4.16}, "sites": [["Pr", "3f", 0.4125, 0, 0], ["Pd", "1a", 0, 0, 0], ["Pd", "2d", "1/3", "2/3", 0.5], ["Sn", "3g", 0.7507, 0, 0.5]], "relaxed_in": "r²SCAN", "starting_structure": "a calculated one from the Materials Project", "slab": {"atoms": 36, "thickness_A": 13.3, "surface_cell": {"a": 4.16, "b": 15.31, "gamma": 90.0}}}, "values": {"surface_energy_J_per_m2": 1.17, "work_function_eV": 3.78, "tensile_surface_stress_averaged_over_directions_N_per_m": 1.1, "outer_atoms_move_out_from_slab_middle_A": {"Pd": -0.33, "Sn": 0.08, "Pr": -0.18}}, "ground_state": {"method": "r²SCAN", "program": "our DFT code", "energy_above_hull_meV_per_atom": 0, "magnetic_order_without_4f_moments": "none"}, "notes_on_the_results": {"notes": ["Another cut of this face gives 1.2 J/m²."]}, "run_times": {"this_property": ["The learned potential PET-OMat, first guess at the structure, which DFT may not use (9 atoms): 8 s on 4 vCPUs (Intel Xeon).", "The learned potential PET-OMat, screening and relaxations of candidate slabs, 3 runs (at most 112 atoms): from 24 s (1 face) to 2.8 min (10 faces) on 16 vCPUs, summing to 3.7 min.", "Our DFT code, r²SCAN relaxation in a fixed cell, 4 runs (cell with vacuum): from 28 s (27 atoms, 25 k-points, 5 steps) to 1.7 min (36 atoms, 25 k-points, 6 steps) on 16 vCPUs (AMD EPYC), summing to 4.0 min.", "Our DFT code, r²SCAN single point, 5 runs: from 30 s (27 atoms, 64 k-points, cell with vacuum) to 84 s (36 atoms, 49 k-points, cell with vacuum) on 16 vCPUs (AMD EPYC), summing to 4.6 min.", "Our DFT code, r²SCAN single point, 3 runs (9 atoms): from 35 s (1,024 k-points) to 2.0 min (1,176 k-points) on 4 vCPUs (AMD EPYC), summing to 4.4 min.", "Together these used 3.6 vCPU-hours.", "These runs were for 4 cuts of its faces together."]}}